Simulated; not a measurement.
{"formula": "BaYbCdSb2", "space_group": "Cmc2_1", "property": "optical response and colour of a metal", "method": {"name": "r²SCAN+rVV10", "program": "dft", "known_error": "In our tests on 21 metals, its reflectance near 633 nm missed the measured one by 4 percentage points in the median, but by 19 to 28 in copper, TiN and AuAl₂, and in an earlier test by 38 in VN."}, "notes": ["The spectrum is that of independent particles, without local fields or spin–orbit coupling. The free electrons' damping isn't calculated, but taken as 0.1 eV. The transitions between bands are smeared by 0.1 eV, and their lifetimes, which would smooth peaks and dips, are left out.", "A reflectance is a flat surface's at normal incidence, and the colour is that of its mirror reflection in daylight. They and ε are means over polarisations. The film is free-standing and has that mean ε, and the sunlight is AM1.5G. The sphere is far smaller than the wavelength, and a value for a range is a mean over photon energy.", "Correlation, which makes the electrons of a narrow f band heavier, is left out, so the real plasma energies are probably lower. r²SCAN+rVV10 misplaces the f levels of Yb, so the transitions from or to them are unreliable.", "The remaining notes are on the crystal's structure and ground state.", "r²SCAN binds trivalent Yb too weakly, by about 0.6 eV for each Yb atom beyond its usual error, and divalent YbCl₂ by 0.4, in our tests against measurement."], "caution": "Some of these results are doubtful; see the notes after them.", "structure": {"cell": {"a": 4.71, "b": 18.678, "c": 7.322}, "sites": [["Ba", "4a", 0, 0.1974, 0], ["Yb", "4a", 0, 0.0194, 0.302], ["Cd", "4a", 0, 0.4055, 0.1324], ["Sb", "4a", 0, 0.165, 0.5118], ["Sb", "4a", 0, 0.4418, 0.5235]], "relaxed_in": "r²SCAN+rVV10", "starting_structure": "a calculated one from the Materials Project"}, "values": {"unscreened_plasma_energy_of_free_electrons_eV": null, "polarisation_of_plasmon_and_onset": "none, as they are those of the mean ε", "lowest_plasmon_eV": null, "interband_onset_eV": null, "reflectance_percent": {"450 nm": 43, "550 nm": 42, "633 nm": 37, "650 nm": 36}, "permittivity_at_633_nm": {"ε1": 15, "ε2": 5.3}, "interband_ε2": {"0.5 eV": 6.8, "0.75 eV": 5.0, "1 eV": 4.3, "1.25 eV": 4.1, "1.5 eV": 3.6, "2 eV": 5.6, "3 eV": 15, "5 eV": 6.9}, "colour_CIELAB": {"L*": 70, "a*": -4, "b*": -2, "C*": 5}, "sunlight_absorbed_by_an_opaque_piece_percent": 64, "daylight_through_a_10_nm_film_percent": 34, "width_of_hyperbolic_range_eV": 0.0, "absorption_of_a_small_sphere_in_water_um2_per_um3": {"400 to 700 nm": 7.4, "700 to 1350 nm": 2.3}, "mean_interband_ε2_from_800_to_2500_nm": 4.6}, "ground_state": {"method": "r²SCAN+rVV10", "program": "dft", "energy_above_hull_meV_per_atom": 0, "magnetic_order": "none"}, "notes_on_the_results": {"notes": ["In this method it is a semimetal, whose few free carriers depend on how the Fermi level is smeared. Their plasma energy comes out about 0.8 eV (1.2 along a, 0.4 along b and 0.5 along c), which is too rough to count as a value, and the plasmon gets none either.", "Up to 8 eV, the mean ε₂ of the transitions between bands has a local peak of 15 at 3.6 eV. It is already over 1 at 0.3 eV, the lowest energy that is looked at, so no onset is given.", "At 633 nm, depending on the polarisation, it reflects 36% along a, 39% along b and 35% along c, a contrast of 5 points by the unrounded values.", "The absorption of a small sphere of it in water has no strong, clear peak between 0.5 and 5 eV, but rises to 77 μm² per μm³ by 5 eV. The sphere's plasmon needs ε₁ near −3.5 and a small ε₂.", "The remaining notes are on the crystal's structure and ground state.", "r²SCAN puts ytterbium's filled 4f states too high, which often closes a gap. In that functional the crystal's electrons nearly fill whole bands, so the real one may well be a semiconductor.", "Spin–orbit coupling takes the ground state's density of states at the Fermi level from 0.26 to 3.45 per eV per atom. So large a change may come from a sharp peak, and is then unreliable."]}, "run_times": {"this_property": ["r²SCAN+rVV10 single point with independent-particle optics (10 atoms, 200 k-points, 107 empty bands): 75 min on 4 vCPUs (AMD EPYC)."]}}